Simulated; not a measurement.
{"formula": "YSnF7", "space_group": "P2_1", "property": "refractive index and optical absorption", "method": {"name": "r²SCAN by independent particles, moved to HSE06's gap, without excitons, local fields, phonons or spin–orbit coupling", "program": "dft", "known_error": "In our tests on 54 crystals with direct gaps over 1.2 eV, it missed the refractive index measured below the gap by 3% on average, while Abbe numbers were about a quarter too high, and absorption near the edge was often only half the measured."}, "notes": ["The onsets rest on HSE06's gap, which is too narrow in such halides, and leave out excitons, which lower a real edge and so take back part of that error. In our tests on five, that gap lay from 1.5 eV under the measured edge of absorption to 0.3 above it.", "The remaining notes are on the crystal's structure and ground state.", "A real form can lie above another if it is made at high pressure or temperature. DFT can also misrank two forms, as r²SCAN puts rutile above anatase, and hcp Co above bcc.", "The gap of a halide in r²SCAN is typically 25 to 35% too narrow, by our tests."], "caution": "The crystal's structure or ground state is in some doubt; see the notes after the results.", "values": {"refractive_index_at_long_wavelengths": 1.45, "electronic_permittivity": 2.09, "refractive_index_at_589_nm": 1.45, "refractive_index_at_589_nm_by_polarisation": {"at 17° from a": 1.45, "along b": 1.45, "at 29° from c": 1.46}, "birefringence_at_long_wavelengths": 0.014, "birefringence_at_589_nm": 0.015, "abbe_number": 89, "onset_of_direct_absorption_at_1_per_μm_eV": 7.77, "onset_above_band_gap_eV": 0.27, "onset_of_direct_absorption_at_10_per_μm_eV": 8.38, "direct_absorption_at_589_nm_per_μm": 0, "efficiency_of_an_ideal_solar_cell_0.5_μm_thick_by_direct_absorption_percent": 0.0}, "structure": {"cell": {"a": 5.962, "b": 5.676, "c": 8.132, "beta": 102.7}, "sites": [["Y", "2a", 0.1565, 0, 0.1882], ["Sn", "2a", 0.3121, 0.0086, 0.7257], ["F", "2a", 0.0395, 0.7011, 0.0199], ["F", "2a", 0.0534, 0.7873, 0.7064], ["F", "2a", 0.1092, 0.2877, 0.7086], ["F", "2a", 0.2657, 0.0018, 0.4796], ["F", "2a", 0.3693, 0.0091, 0.9731], ["F", "2a", 0.4331, 0.7316, 0.2678], ["F", "2a", 0.4561, 0.2548, 0.2595]], "relaxed_in": "r²SCAN", "starting_structure": "a calculated one from the Alexandria database"}, "ground_state": {"method": "r²SCAN", "program": "dft", "energy_above_hull_meV_per_atom": 8, "magnetic_order": "none"}, "notes_on_the_results": {"notes": ["Every transition is moved up by 1.44 eV, which makes the least direct gap 7.50 eV, as in HSE06. That is also its band gap.", "The transition across r²SCAN's least direct gap, at Γ, is weak: its Kane energy 2|p|²/m is 0.07 eV, as a mean over polarisations. The first transition at that point whose mean Kane energy is 1 eV or more lies 1.18 eV higher.", "Some polarisation reaches 1 per μm at 7.65 eV, and at 8.13 eV all of them do, a spread of 0.48 eV. The first polarisation lies at 36° from c and the last along b, 90° apart.", "Up to 15 eV, the mean ε₂, smoothed by 0.1 eV, has peaks of 1.1 at 9.2 eV, 3.3 at 11.8 eV and 2.6 at 13.2 eV.", "The remaining notes are on the crystal's structure and ground state.", "The crystal lies 8 meV per atom above another structure of this formula, one from the Materials Project in space group P2_1/c."]}, "run_times": {"this_property": ["HSE06 single point with band energies (18 atoms, 24 k-points, bands at 5 k-points): 20 s on 16 vCPUs (AMD EPYC).", "r²SCAN single point with independent-particle optics (18 atoms, 60 k-points, 30-point k-mesh for the optics, 145 bands, k·p interpolation between the k-points): 65 s on 4 vCPUs (AMD EPYC).", "r²SCAN single point with independent-particle optics (18 atoms, 60 k-points, 1 k-point for the optics, 49 empty bands): 34 s on 4 vCPUs (AMD EPYC).", "Together these used 12 vCPU-minutes."]}}